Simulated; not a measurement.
{"formula": "ScAlIrO6", "space_group": "P-31c", "property": "Mössbauer parameters", "of": {"nucleus": "193Ir"}, "method": {"name": "r²SCAN", "program": "dft", "known_error": "These runs use the DFT code's usual PAW data, as the ground state did."}, "notes": ["The hyperfine field rests on the calculated magnetic order, leaves out its orbital and dipolar parts, which can be as large, and isn't given as a value. It has hardly been tested at this nucleus, and may be several times off.", "Spin–orbit coupling is left out, which can move the gradients at and beside Ir. In our tests it moved some heavy elements' by next to nothing, and Bi's in Bi₂Se₃ by over half.", "The gradients are those of the magnetic state, whose order, uneven filling of the orbitals or slight distortion can give a site a gradient or an asymmetry that the structure's symmetry forbids.", "The gradient at Ir depends on how its open d shell is filled, which spin–orbit coupling, left out here, can change. In our tests on four salts of Fe with nearly degenerate d orbitals, the splittings were mostly 1.6 to 3 times too large.", "The remaining notes are on the crystal's structure and ground state.", "With spin–orbit coupling a gap in r²SCAN is usually too narrow, so it needn't be nearer the real one than the gap without.", "The magnetic orders were compared without spin–orbit coupling, which is strong on Ir, and can change which is lowest.", "r²SCAN can choose the wrong magnetic order, or give one to a crystal that really has none."], "caution": "The crystal's structure or ground state is in some doubt; see the notes after the results.", "values": {"sites": {"Ir": {"isomer_shift_mm_per_s": 0.78, "quadrupole_splitting_mm_per_s": 0.91, "Vzz_1e21_V_per_m2": 5.87, "asymmetry": 0.05, "Vzz_axis": "along c", "contact_hyperfine_field_T": null}}}, "structure": {"cell": {"a": 4.949, "c": 9.062}, "sites": [["Sc", "2b", 0, 0, 0], ["Al", "2c", "1/3", "2/3", 0.25], ["Ir", "2d", "2/3", "1/3", 0.25], ["O", "12i", 0.005, 0.3534, 0.1365]], "relaxed_in": "r²SCAN", "starting_structure": "a calculated one from the Alexandria database"}, "ground_state": {"method": "r²SCAN", "program": "dft", "energy_above_hull_meV_per_atom": 56, "magnetic_order": "antiferromagnetic", "kind_of_order_is_decided_in_this_method": null}, "notes_on_the_results": {"notes": ["The parameters are for atoms at rest. Velocities are for the γ ray of 73 keV. The splitting has the sign of eQVzz, for the ground level's tabulated quadrupole moment Q of +751 mb (Stone, IAEA, INDC(NDS)-0833, 2021).", "At Ir the calculation gives a contact hyperfine field of size 76.1 T.", "By Löwdin's projections in the DFT code, Ir's d orbitals hold 6.56 electrons, and dxy + dx²−y² − (dxz + dyz)/2 − dz² is −0.07, with z along the axis of Vzz. These counts move charge from anions to cations, so they compare only between sites with like neighbours, and to about 0.03 electron. A positive imbalance makes Vzz more positive, but uneven p orbitals, which aren't counted, often outweigh it.", "The isomer shift is against Ir metal, from the density at the nucleus by a straight line that is fitted to the measured shifts of 7 sites. So few sites make the known error itself unsure, and five of them are complex ions, which we calculated in salts of our own choice.", "The remaining notes are on the crystal's structure and ground state.", "The magnetic order is undecided, since the states that were compared may fill their orbitals differently.", "The ground state's band edges weren't searched for again with spin–orbit coupling, so its gap with that may be too wide.", "Without a U, the gap in r²SCAN of a compound with moments on an open d shell can be several times too narrow.", "We don't give a verdict on whether the magnetic order is decided, which is in doubt."]}, "run_times": {"this_property": ["r²SCAN single point with electric field gradients (72 atoms, 64 k-points, spin-polarised): 4.3 min on 16 vCPUs (Intel Xeon).", "r²SCAN single point (72 atoms, 64 k-points, spin-polarised): 4.8 min on 16 vCPUs (AMD EPYC).", "Together these used 2.4 vCPU-hours."]}}